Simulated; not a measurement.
{"formula": "Hf3Fe8Sn", "space_group": "R3m", "property": "relaxed structure and formation energy", "method": {"name": "r²SCAN", "program": "dft", "known_error": "On magnetic metals in our tests, it missed measured formation enthalpies by 0.08 eV per atom and volumes by 2% on average. Its competing phases and elements may have used any of our builds. Put on one zero, their energies agreed within 0.13 meV per atom in nine of ten, but about one magnetic run in fifty ended in another state."}, "notes": ["A learned potential took the relaxation's first steps, and DFT finished it. No distortion of lower symmetry was looked for, except any that an order of spins or orbitals brings, so the crystal may be unstable against one.", "The values with spin–orbit coupling rest on a further run, with no atom moved and the spins started along c. All the others leave it out.", "The hull is built from a list of measured and predicted phases of these elements, in the same method. Most of those were relaxed by a learned potential and then loosely by DFT, which in a few left the potential's cell as it was.", "In our tests the cohesive energies of 22 transition metals missed by 0.4 eV per atom on average, and a compound carries its elements' errors in proportion.", "The states at the Fermi level are averaged over about 0.1 eV.", "A label such as Hf1 counts that element's sites, in the structure's order.", "Our list of phases has no other structure of this formula, so none was compared.", "r²SCAN puts the magnetic metals Cr, Fe and Co too low in energy beside many of their compounds, so one that has been made can seem unstable, most of all where that element is among its competing phases. In our tests, the formation energies of CoSb, Co₂P, Zr₂Co, HfCo₂, FeGe, FeSi and Cr₃Si lay about 0.1 to 0.2 eV per atom above measured ones, but those of Pt's alloys with Cr or Fe (CrPt₃, FePt, FePt₃ and Fe₃Pt) lay about as far below. r²SCAN puts grey tin, the reference for Sn, about 0.1 eV per atom too far below white tin, the metal (against the real difference in Mehl et al., arXiv:2010.07168). So a metal's formation energy can be about 0.1 eV too high for each Sn atom, as our fit to measured intermetallics also finds, with a wide scatter. That changes its energy above the hull only where elemental Sn is a competing phase.", "r²SCAN can give a metal moments that are too large, or that the real one lacks, and can choose the wrong order."], "values": {"formation_energy_eV_per_atom": -0.201, "energy_above_hull_meV_per_atom": 0, "cohesive_energy_eV_per_atom": 5.17, "band_gap_eV": 0.0, "states_at_fermi_level_per_eV_per_atom": 0.38, "unenhanced_sommerfeld_coefficient_mJ_per_K2_per_mol_of_atoms": 0.89, "density_g_per_cm3": 10.55, "volume_Å3_per_atom": 14.44, "magnetic_order": "ferrimagnetic", "kind_of_order_is_decided_in_this_method": true, "net_moment_μB_per_formula_unit": 15.97, "formation_energy_with_spin_orbit_eV_per_atom": -0.204, "band_gap_with_spin_orbit_eV": 0.0, "states_at_fermi_level_with_spin_orbit_per_eV_per_atom": 0.4, "dimensions_of_bonding": 3, "is_polar": true, "nearest_neighbours_Å": {"Fe–Fe": 2.47, "Hf–Fe": 2.88, "Fe–Sn": 2.9}, "neighbours": {"Hf1": "12 Fe (3 at 2.91, 3 at 2.92 and 6 at 2.93 Å), 3 Sn at 3.03 Å and 1 Hf at 3.06 Å", "Hf2": "12 Fe (3 at 2.89, 6 at 2.90 and 3 at 2.91 Å) and 4 Hf (3 at 3.05 and 1 at 3.06 Å)", "Hf3": "12 Fe (6 at 2.88 and 6 at 2.92 Å), 1 Sn at 3.03 Å and 3 Hf at 3.05 Å", "Fe1": "6 Fe (3 at 2.49 and 3 at 2.50 Å), 3 Sn at 2.91 Å and 3 Hf at 2.91 Å [icosahedron]", "Fe2": "6 Fe at 2.47 Å and 6 Hf (3 at 2.91 and 3 at 2.92 Å) [icosahedron]", "Fe3": "6 Fe (3 at 2.47 and 3 at 2.49 Å), 5 Hf (2 at 2.90, 1 at 2.92 and 2 at 2.93 Å) and 1 Sn at 2.90 Å [icosahedron]", "Fe4": "6 Fe (3 at 2.47 and 3 at 2.50 Å), 4 Hf (2 at 2.88, 1 at 2.89 and 1 at 2.92 Å) and 2 Sn at 2.94 Å [icosahedron]", "Sn": "12 Fe (3 at 2.90, 3 at 2.91 and 6 at 2.94 Å) and 4 Hf at 3.03 Å"}, "lowest_mixture_of_other_formulas": [{"formula": "HfFe5", "space_group": "F-43m", "share_of_atoms": 0.75, "formation_energy_eV_per_atom": -0.133, "structure_is_by_analogy": true}, {"formula": "Hf5Sn4", "space_group": "P6_3/mcm", "share_of_atoms": 0.188, "formation_energy_eV_per_atom": -0.436, "structure_is_from": "the Materials Project"}, {"formula": "HfFe2", "space_group": "Fd-3m", "share_of_atoms": 0.062, "formation_energy_eV_per_atom": -0.256, "structure_is_from": "the Materials Project"}], "energy_above_that_mixture_meV_per_atom": -4}, "structure": {"cell": {"a": 4.968, "c": 24.328}, "sites": [["Hf", "3a", 0, 0, 0], ["Hf", "3a", 0, 0, 0.1257], ["Hf", "3a", 0, 0, 0.502], ["Fe", "3a", 0, 0, 0.3132], ["Fe", "3a", 0, 0, 0.813], ["Fe", "9b", 0.166, 0.834, 0.3971], ["Fe", "9b", 0.1676, 0.8324, 0.8956], ["Sn", "3a", 0, 0, 0.6268]], "relaxed_in": "r²SCAN", "before_relaxation": {"source": "a calculated one from the Alexandria database", "space_group": "R3m", "cell": {"a": 4.934, "c": 24.179}, "sites": [["Hf", "3a", 0, 0, 0], ["Hf", "3a", 0, 0, 0.1255], ["Hf", "3a", 0, 0, 0.5021], ["Fe", "3a", 0, 0, 0.3134], ["Fe", "3a", 0, 0, 0.8132], ["Fe", "9b", 0.1661, 0.8339, 0.3974], ["Fe", "9b", 0.1669, 0.8331, 0.8959], ["Sn", "3a", 0, 0, 0.6271]]}}, "notes_on_the_results": {"notes": ["The formation energy is relative to hcp Hf, ferromagnetic bcc Fe and grey Sn.", "The relaxed crystal is itself among the listed phases, one from Alexandria."]}, "run_times": {"relaxation_and_ground_state": ["The learned potential PET-OMat, first guess at the structure, which DFT may not use (12 atoms): 15 s on 4 vCPUs (AMD EPYC).", "r²SCAN single point, 2 runs (12 atoms, spin-polarised): 80 s (256 k-points, light settings) and 1.7 min (64 k-points) on 4 vCPUs (Intel Xeon).", "r²SCAN single point (12 atoms, 256 k-points, spin-polarised, light settings): 38 s on one H100 GPU.", "r²SCAN single point, 2 runs (24 atoms, 128 k-points, spin-polarised, light settings): 4.0 to 4.2 min each on 16 vCPUs (AMD EPYC).", "r²SCAN relaxation, 3 runs (spin-polarised, 6 steps): from 72 s (12 atoms, 256 k-points) to 1.9 min (24 atoms, 128 k-points) on 4 vCPUs, summing to 4.4 min.", "r²SCAN relaxation (12 atoms, 240 k-points, spin-polarised, 4 steps): 5 s on one H100 GPU.", "r²SCAN relaxation (12 atoms, 500 k-points, spin-polarised, 2 steps): 44 s on 16 vCPUs (AMD EPYC).", "r²SCAN single point, 16 runs: from 27 s (12 atoms, 256 k-points, spin-polarised, light settings) to 3.0 min (12 atoms, 512 k-points, spin-polarised) on 4 vCPUs, summing to 18 min.", "r²SCAN single point, 3 runs (spin-polarised): from 28 s (12 atoms, 500 k-points) to 44 s (12 atoms, 256 k-points, light settings) on 16 vCPUs, summing to 1.7 min.", "r²SCAN single point (24 atoms, 128 k-points, spin-polarised, light settings): 4 s on one H100 GPU.", "r²SCAN single point, with its SCF unconverged, 3 runs (spin-polarised, light settings): from 5.3 min (12 atoms, 256 k-points) to 12 min (24 atoms, 128 k-points) on 4 vCPUs (Intel Xeon 6975P-C), summing to 26 min.", "r²SCAN relaxation, with its SCF unconverged (12 atoms, 256 k-points, spin-polarised, 5 steps): 49 min on 4 vCPUs (Intel Xeon 6975P-C).", "r²SCAN relaxation (12 atoms, 256 k-points, spin-polarised, 13 steps): 39 min on 16 vCPUs (AMD EPYC).", "r²SCAN single point with band energies (12 atoms, 512 k-points, bands at 150 k-points, spin-polarised): 35 s on 16 vCPUs (AMD EPYC).", "r²SCAN single point with density of states (12 atoms, 108 k-points, 864-point k-mesh for the density of states, spin-polarised): 73 s on 4 vCPUs (Intel Xeon 6975P-C).", "r²SCAN+SOC single point with density of states (12 atoms, 108 k-points, 864-point k-mesh for the density of states): 3.8 min on 16 vCPUs (AMD EPYC).", "Together these used 21 vCPU-hours and 48 s of an H100."]}}